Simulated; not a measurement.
{"formula": "BaCa(BO3)F", "space_group": "Cm", "property": "surface energy and band edges", "of": {"face": "(1 3 0)", "terminations": ["half a plane of Ba, with Ca2F2 at 0.89 Å beneath it as cut", "half a plane of Ba, with Ba at 0.44 Å and BaO at 0.59 Å beneath it as cut"]}, "method": {"name": "r²SCAN on a slab", "program": "dft"}, "notes": ["The cut leaves half of one plane on each side, and a face that ends in a whole plane can have very different values.", "The cut breaks 11.1 Ba–O (2.68 to 3.28 Å), 7.4 Ba–F (2.72 to 3.20 Å) and 7.4 Ca–O (2.28 to 2.48 Å) bonds per nm², besides 0.7 Ba–F (3.37 Å) contacts, for the two new faces together.", "The slab's two sides differ, so its energy and stress are their means, and any pair of numbers is in the order of the terminations.", "The slab is bare and stoichiometric. A learned potential (PET-OMat) chose its cut.", "The remaining notes are on the crystal's structure and ground state.", "The gap in r²SCAN is typically 20 to 30% too narrow, by our tests."], "caution": "Some of these results are doubtful; see the notes after them.", "structure": {"cell": {"a": 8.765, "b": 15.895, "c": 4.416, "beta": 90.7}, "sites": [["Ba", "2a", 0, 0, 0], ["Ba", "4b", 0.0787, 0.3493, 0.9376], ["Ca", "2a", 0.3355, 0, 0.4915], ["Ca", "4b", 0.4087, 0.3056, 0.438], ["B", "2a", 0.7094, 0, 0.4642], ["B", "4b", 0.2192, 0.1629, 0.4529], ["O", "2a", 0.5911, 0, 0.6681], ["O", "4b", 0.1203, 0.0951, 0.4675], ["O", "4b", 0.1611, 0.244, 0.4469], ["O", "4b", 0.2696, 0.4252, 0.3634], ["O", "4b", 0.3756, 0.1508, 0.445], ["F", "2a", 0.3102, 0, 0.9904], ["F", "4b", 0.4001, 0.3069, 0.9365]], "relaxed_in": "r²SCAN", "starting_structure": "a calculated one from the Alexandria database", "slab": {"atoms": 210, "thickness_A": 22.7, "surface_cell": {"a": 8.83, "b": 15.36, "gamma": 90.6}}}, "values": {"mean_surface_energy_J_per_m2": null, "ionisation_energy_eV": null, "electron_affinity_eV": null}, "ground_state": {"method": "r²SCAN", "program": "dft", "energy_above_hull_meV_per_atom": 7, "magnetic_order": "none"}, "notes_on_the_results": {"notes": ["As cut, the slab has an electric field inside, from a polar cut or from charge that passes between its sides, and it wasn't relaxed. Another termination of this face needn't have one. Such a field tilts a slab's levels, and makes its energy depend on its thickness. So its figures are unreliable, and none is given as a value."], "on_the_method": {"known_error": "None applies, since it gives no value."}}, "run_times": {"this_property": ["The learned potential PET-OMat, first guess at the structure, which DFT may not use (21 atoms): 11 s on 4 vCPUs (AMD EPYC).", "The learned potential PET-OMat, screening and relaxations of candidate slabs, 5 runs (at most 128 atoms): from 3.7 min (1 face) to 19 min (12 faces) on 16 vCPUs, summing to 38 min.", "r²SCAN single point, 26 runs: from 21 s (42 atoms, 36 k-points) to 21 min (210 atoms, 24 k-points, cell with vacuum) on 16 vCPUs, summing to 1.8 h.", "r²SCAN single point, 5 runs: from 33 s to 53 s (both of those: 21 atoms, 60 k-points) on 4 vCPUs (Intel Xeon), summing to 3.5 min.", "r²SCAN relaxation in a fixed cell, 4 runs (cell with vacuum): from 34 s (42 atoms, 8 k-points, 8 steps) to 5.2 min (210 atoms, 2 k-points, 8 steps) on 16 vCPUs, summing to 8.2 min.", "r²SCAN single point with band energies, 2 runs (cell with vacuum): 2.2 min (63 atoms, 15 k-points, bands at 35 k-points) and 16 min (210 atoms, 6 k-points, bands at 14 k-points) on 16 vCPUs (Intel Xeon).", "r²SCAN single point with band energies, 2 runs (21 atoms, bands at 1 k-point): 17 s (20 k-points) and 20 s (32 k-points) on 4 vCPUs (Intel Xeon).", "HSE06 single point with band energies (21 atoms, 20 k-points, bands at 1 k-point): 31 s on 16 vCPUs (Intel Xeon).", "HSE06 single point, 2 runs (cell with vacuum): 71 s (42 atoms, 6 k-points) and 2.6 min (126 atoms, 2 k-points) on 16 vCPUs.", "Together these used 48 vCPU-hours.", "These runs were for 8 cuts of its faces together."]}}